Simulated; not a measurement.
{"formula": "V2Co9Al", "space_group": "P4/mmm", "property": "optical response and colour of a metal", "method": {"name": "r²SCAN", "program": "dft", "known_error": "In our tests on 21 metals, its reflectance near 633 nm missed the measured one by 4 percentage points in the median, but by 19 to 28 in copper, TiN and AuAl₂, and in an earlier test by 38 in VN."}, "notes": ["The spectrum is that of independent particles, without local fields or spin–orbit coupling. The free electrons' damping isn't calculated, but taken as 0.1 eV. The transitions between bands are smeared by 0.1 eV, and their lifetimes, which would smooth peaks and dips, are left out.", "A reflectance is a flat surface's at normal incidence, and the colour is that of its mirror reflection in daylight. They and ε are means over polarisations. The film is free-standing and has that mean ε, and the sunlight is AM1.5G. The sphere is far smaller than the wavelength, and a value for a range is a mean over photon energy. The dip is the lowest clear local minimum from 390 to 750 nm, and its place is only rough.", "These are the figures of the magnetic order that is given, and can change much with that order. The plasma energy and colour can be far off if the moments are false.", "The lowest plasmon is taken as the first energy at which ε₁ rises through zero with an ε₂ under 2, or under 5 if that zero is sharp. The strongest peak of energy loss can lie far higher. Over 8 eV ε₁ often grazes zero, so the plasmon can be many eV wide, and another zero could have counted. Its energy hasn't been tested against measurement.", "The remaining notes are on the crystal's structure and ground state.", "r²SCAN puts the magnetic metals Cr, Fe and Co too low in energy beside many of their compounds, so one that has been made can seem unstable, most of all where that element is among its competing phases.", "r²SCAN can give a metal moments that are too large, or that the real one lacks, and can choose the wrong order."], "values": {"unscreened_plasma_energy_of_free_electrons_eV": 3.55, "least_unscreened_plasma_energy_over_polarisations_eV": 2.79, "polarisation_of_plasmon_and_onset": "across c", "lowest_plasmon_eV": 13.54, "interband_onset_eV": null, "reflectance_percent": {"450 nm": 61, "550 nm": 65, "633 nm": 68, "650 nm": 68}, "permittivity_at_633_nm": {"ε1": -8.9, "ε2": 40}, "dip_in_reflectance": {"wavelength_nm": 460, "reflectance_percent": 60}, "interband_ε2": {"0.5 eV": 56, "0.75 eV": 49, "1 eV": 49, "1.25 eV": 53, "1.5 eV": 48, "2 eV": 38, "3 eV": 25, "5 eV": 6.1}, "plasmonic_quality_−ε1/ε2_at_633_nm": 0.22, "colour_CIELAB": {"L*": 85, "a*": 1, "b*": 4, "C*": 4}, "sunlight_absorbed_by_an_opaque_piece_percent": 35, "daylight_through_a_10_nm_film_percent": 13, "width_of_hyperbolic_range_eV": 0.0, "absorption_of_a_small_sphere_in_water_um2_per_um3": {"400 to 700 nm": 9.3, "700 to 1350 nm": 2.7}, "mean_interband_ε2_from_800_to_2500_nm": 50}, "structure": {"cell": {"a": 3.557, "c": 10.443}, "sites": [["V", "2g", 0, 0, 0.3313], ["Co", "1c", 0.5, 0.5, 0], ["Co", "2e", 0, 0.5, 0.5], ["Co", "2h", 0.5, 0.5, 0.3338], ["Co", "4i", 0, 0.5, 0.1699], ["Al", "1a", 0, 0, 0]], "relaxed_in": "r²SCAN", "starting_structure": "a calculated one from the Alexandria database"}, "ground_state": {"method": "r²SCAN", "program": "dft", "energy_above_hull_meV_per_atom": 102, "magnetic_order": "ferrimagnetic"}, "notes_on_the_results": {"notes": ["The free electrons' plasma energy is 3.55 eV (3.9 across c and 2.8 along c). The plasmon is given for light polarised across c, where the crystal conducts best. That polarisation's ε₁ first rises through zero at 0.60 eV, but with an ε₂ of 53 that is too damped to count as a plasmon. The lowest zero that is sharp, or has little loss, is the plasmon at 13.54 eV.", "Up to 8 eV, the mean ε₂ of the transitions between bands has a local peak of 6.2 at 7.0 eV. For light polarised across c, the ε₂ of the transitions between bands is already over 1 at 0.3 eV, the lowest energy that is looked at, so no onset is given. A clear window, in which it stays under 1 just above the plasmon, is looked for only where the plasmon lies under 5 eV.", "At 633 nm, depending on the polarisation, it reflects 66% across c and 71% along c, a contrast of 5 points.", "The absorption of a small sphere of it in water has no strong, clear peak between 0.5 and 5 eV, but rises to 84 μm² per μm³ by 5 eV. The sphere's plasmon needs ε₁ near −3.5 and a small ε₂.", "From 1.61 eV to 1.78 eV, ε₁ is negative for one polarisation and positive for another, and that is the widest of several such stretches. But to count as hyperbolic it has to be larger in size than ε₂ in both, and no such range is 0.05 eV wide. Within that stretch it comes nearest at 1.75 eV, where ε is −2.0 + 43i across c and 2.7 + 54i along c."]}, "run_times": {"this_property": ["r²SCAN single point with independent-particle optics (12 atoms, 726 k-points, 363-point k-mesh for the optics, 196 bands, k·p interpolation between the k-points, spin-polarised): 2.1 min on 16 vCPUs (Intel Xeon)."]}}